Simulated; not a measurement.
{"material": "amorphous Hf₅₉Zr₄₁ oxide", "family": "amorphous high-κ oxides", "design": {"base": "Hf", "second": "Zr", "second_percent": 41, "third": null, "third_percent": 0, "fourth": null, "fourth_percent": 0, "nitrogen": 0}, "nominal_atomic_percent": {"Hf": 19.67, "O": 66.67, "Zr": 13.67}, "method": "One cell of this glass, which learned potentials quenched from the melt and DFT then relaxed. One cell's values scatter about the glass's. Springs kept the hot anions from pairing. So fast a quench leaves more disorder than a real glass has, and the composition may really crystallise or unmix. VASP then calculated the cells in r²SCAN+rVV10 at one k-point, without spin. A cell counts as relaxed if no force is over 0.15 eV/Å. A learned potential proposes how the ions follow a strain or a field, and directions in which it slides are pinned. That can leave one cell's modulus a fifth too high. The moduli are Voigt's averages, an upper bound. Neighbours are counted within 1.32 times the cation's usual distance to its three nearest anions, and their means are over the cations. The mean bond length averages each kind of bond's median. The formation energy is from the elements' crystals and molecules, whose runs had their own cutoff and k-meshes, with no correction. The electrons' responses are plain r²SCAN's. The spectrum is of independent electrons on a finer mesh, with the empty bands raised by HSE06's shift. Tauc's line is fitted where α is 30,000 to 200,000 per cm, and no gap is given where it ends well below the cells' lowest transitions. The index is at 633 nm, from ε∞ in a finite field, with that spectrum's dispersion.", "check_against_measurements": {"summary": "Against measurements on dense films and bulk glasses of oxides and oxynitrides, this method's mean error, and its root-mean-square error in a change, were: density 1% low and 5% (45 cases); Young's modulus 18% low and 21% (29 cases); index 1% high and 3% (34 cases); dielectric constant κ 3% low and 37% (76 cases); Tauc gap 13% low and 23% (31 cases, and 1 with no value). Over amorphous materials of all sorts, they were 1% high and 2% for 50 bond lengths, and 1% high and 13% for 53 coordination numbers. No formation energy or thermal conductivity was compared.", "properties": {"density": {"bar": "met", "least_change_taken_as_resolved": "12%"}, "Young's modulus": {"bar": "missed, with an error in a change of 21% (23% among films), against a bar of 11% and 64% for predicting no change", "least_change_taken_as_resolved": "26%"}, "refractive index": {"bar": "missed, with an error in a change of 4.1% among films, against a bar of 3.5% and 19% for predicting no change", "least_change_taken_as_resolved": "7%"}, "dielectric constant κ": {"bar": "missed, with an error in a change of 37% (45% among films), against a bar of 15% and 90% for predicting no change", "least_change_taken_as_resolved": "57%"}, "Tauc gap": {"bar": "missed, with an error in a change of 23%, against a bar of 9% and 39% for predicting no change", "least_change_taken_as_resolved": "26%"}, "mean bond length": {"bar": "missed, with an error in a change of 2.7% among films, against a bar of 2% and 22% for predicting no change", "least_change_taken_as_resolved": "4%"}, "mean coordination number": {"bar": "missed, with an error in a change of 13% (15% among films), against a bar of 10% and 69% for predicting no change", "least_change_taken_as_resolved": "17%"}}}, "known_limit": "In the comparison with measurements, five of nine films with much La or Zr had a calculated κ of 1.6 to 1.8 times the measured one, though two of LaLuO₃ had a third too little. So a rise in κ that comes from adding either may not be real.", "atoms_in_the_cell": {"Hf": 20, "O": 68, "Zr": 14}, "density_g_per_cm3": 7.545, "youngs_modulus_gpa": 100.144, "mean_coordination": 6.294, "mean_bond_length_angstrom": 2.106, "formation_energy_ev_per_atom": -3.671, "static_dielectric_constant": 19.408, "refractive_index": 2.104, "tauc_gap_ev": 5.188, "bulk_modulus_gpa": 88.837, "shear_modulus_gpa": 38.161, "electronic_dielectric_constant": 4.288, "hse06_gap_between_levels_at_gamma_ev": 5.09, "failures": [], "structure_from_the_learned_potential": {"cubic_cell_side_angstrom": 10.974, "positions_angstrom": {"Hf": [[10.117, 4.346, 7.282], [10.297, 9.248, 4.995], [6.9, 7.277, 10.956], [7.422, 1.787, 1.381], [4.872, 4.45, 8.64], [7.604, 4.875, 2.038], [4.711, 7.439, 2.868], [4.583, 2.741, 2.382], [2.211, 8.742, 6.094], [8.011, 4.259, 9.623], [5.158, 9.949, 7.018], [7.227, 7.168, 4.891], [5.547, 1.31, 9.444], [3.575, 5.332, 5.803], [2.787, 10.237, 3.399], [6.508, 4.023, 5.133], [0.29, 4.115, 3.824], [2.951, 4.938, 0.864], [2.566, 2.284, 7.865], [10.564, 5.221, 0.666]], "O": [[4.734, 4.603, 1.743], [4.959, 3.735, 6.624], [1.571, 1.111, 9.137], [5.073, 8.19, 0.226], [10.076, 4.379, 5.383], [1.274, 5.018, 10.441], [8.499, 7.659, 6.578], [6.922, 5.619, 6.351], [10.386, 8.769, 9.53], [5.487, 8.638, 8.651], [6.072, 8.324, 6.21], [2.533, 1.945, 5.945], [8.935, 2.867, 8.123], [1.182, 10.054, 4.74], [3.13, 6.753, 1.78], [9.411, 0.457, 8.825], [4.702, 3.295, 4.347], [7.249, 0.564, 10.668], [9.89, 3.772, 10.281], [2.854, 4.336, 7.73], [2.942, 8.067, 4.104], [3.945, 1.018, 3.487], [2.273, 10.071, 10.72], [0.56, 3.044, 7.899], [6.785, 3.091, 2.893], [3.224, 9.352, 7.752], [9.289, 1.834, 1.587], [0.516, 1.777, 0.311], [3.731, 10.213, 5.434], [8.787, 5.613, 8.285], [1.135, 5.068, 2.114], [10.182, 10.291, 0.568], [7.573, 5.386, 3.974], [0.117, 7.471, 4.368], [9.629, 4.608, 2.381], [2.471, 6.828, 6.673], [8.858, 10.589, 5.952], [6.229, 0.169, 5.548], [6.868, 0.135, 2.5], [6.434, 3.094, 8.931], [7.286, 3.577, 0.434], [6.481, 6.59, 1.837], [1.884, 0.467, 1.997], [4.953, 6.189, 4.499], [3.74, 5.419, 10.042], [2.043, 7.692, 9.824], [7.479, 9.11, 0.621], [8.513, 5.856, 0.272], [5.249, 1.484, 0.902], [1.36, 9.033, 2.185], [4.286, 9.485, 2.257], [0.055, 7.146, 1.049], [9.619, 10.653, 3.523], [8.594, 8.442, 4.16], [8.017, 8.056, 9.242], [2.867, 2.914, 1.277], [4.394, 0.997, 7.593], [6.681, 0.105, 8.153], [0.358, 2.242, 3.552], [6.212, 8.591, 3.682], [7.521, 2.529, 5.824], [0.22, 8.706, 6.817], [4.59, 10.694, 10.274], [0.226, 5.983, 7.936], [4.717, 6.165, 7.605], [2.017, 4.881, 4.636], [3.863, 2.578, 9.546], [6.421, 5.734, 9.536]], "Zr": [[3.702, 8.877, 9.72], [5.712, 10.173, 0.998], [10.635, 1.981, 9.437], [7.517, 10.217, 4.164], [6.637, 7.091, 7.799], [8.756, 9.971, 10.154], [4.347, 1.514, 5.411], [0.697, 8.897, 0.191], [2.399, 1.193, 0.141], [1.344, 7.166, 2.893], [8.076, 1.054, 7.063], [9.862, 7.555, 7.999], [2.088, 5.966, 8.776], [10.79, 0.788, 2.284]]}}, "structure_relaxed_by_dft": {"cubic_cell_side_angstrom": 10.931, "positions_angstrom": {"Hf": [[10.066, 4.316, 7.237], [10.243, 9.171, 4.992], [6.858, 7.268, 10.867], [7.393, 1.806, 1.403], [4.86, 4.388, 8.605], [7.598, 4.891, 2.007], [4.684, 7.399, 2.76], [4.535, 2.796, 2.397], [2.224, 8.677, 6.074], [7.977, 4.227, 9.58], [5.151, 9.863, 7.054], [7.169, 7.134, 4.814], [5.531, 1.279, 9.448], [3.624, 5.222, 5.725], [2.79, 10.251, 3.447], [6.529, 3.983, 5.05], [0.294, 4.112, 3.784], [2.911, 4.981, 0.837], [2.538, 2.241, 7.848], [10.525, 5.221, 0.641]], "O": [[4.672, 4.71, 1.802], [5.003, 3.609, 6.604], [1.548, 1.069, 9.123], [5.028, 8.103, 0.346], [10.029, 4.342, 5.343], [1.257, 5.021, 10.369], [8.518, 7.599, 6.482], [6.913, 5.562, 6.276], [10.331, 8.785, 9.461], [5.474, 8.483, 8.697], [6.084, 8.29, 6.201], [2.551, 1.885, 5.931], [8.884, 2.868, 8.085], [1.174, 9.999, 4.759], [3.038, 6.822, 1.701], [9.363, 0.465, 8.735], [4.612, 3.402, 4.353], [7.244, 0.628, 10.651], [9.839, 3.737, 10.259], [2.87, 4.285, 7.665], [2.91, 8.064, 4.06], [4.017, 1.056, 3.521], [2.284, 10.028, 10.724], [0.563, 3.033, 7.89], [6.706, 3.123, 2.902], [3.248, 9.249, 7.761], [9.253, 1.866, 1.659], [0.526, 1.798, 0.34], [3.742, 10.162, 5.449], [8.727, 5.598, 8.242], [1.13, 5.089, 2.089], [10.092, 10.32, 0.514], [7.599, 5.362, 3.941], [0.087, 7.391, 4.365], [9.604, 4.594, 2.355], [2.494, 6.751, 6.606], [8.815, 10.498, 5.956], [6.223, 0.174, 5.619], [6.835, 0.169, 2.523], [6.417, 3.037, 8.9], [7.228, 3.58, 0.44], [6.515, 6.607, 1.831], [1.937, 0.534, 2.034], [4.967, 6.199, 4.442], [3.723, 5.421, 9.967], [1.99, 7.66, 9.761], [7.417, 9.101, 0.569], [8.48, 5.845, 0.239], [5.19, 1.479, 0.922], [1.222, 9.106, 2.204], [4.201, 9.473, 2.243], [0.02, 7.157, 1.017], [9.564, 10.61, 3.538], [8.537, 8.413, 4.089], [7.997, 8.007, 9.17], [2.863, 2.967, 1.256], [4.396, 0.959, 7.621], [6.683, 0.013, 8.2], [0.372, 2.231, 3.541], [6.144, 8.593, 3.631], [7.532, 2.479, 5.735], [0.254, 8.641, 6.798], [4.621, 10.594, 10.253], [0.223, 5.934, 7.876], [4.735, 6.063, 7.508], [2.025, 4.834, 4.598], [3.835, 2.556, 9.521], [6.381, 5.681, 9.492]], "Zr": [[3.684, 8.788, 9.753], [5.676, 10.148, 1.066], [10.589, 1.959, 9.416], [7.483, 10.181, 4.168], [6.642, 6.99, 7.739], [8.67, 9.952, 10.048], [4.403, 1.544, 5.457], [0.652, 8.9, 0.164], [2.408, 1.203, 0.164], [1.304, 7.214, 2.858], [8.018, 1.015, 7.035], [9.827, 7.515, 7.954], [2.095, 5.947, 8.666], [10.756, 0.766, 2.291]]}}, "run_times": ["melt and quench on the learned potential PET-MAD-S 1.6 (with VASP's single points, to correct its pressure), 5 runs (99 to 102 atoms): 4,245 to 8,058 s each on 4 vCPUs (AMD EPYC, Intel Xeon).", "r²SCAN+rVV10 relaxation in VASP, 6 runs (99 to 102 atoms): 340 to 834 s each on 16 vCPUs (AMD EPYC, Intel Xeon).", "r²SCAN response to a field in VASP, 4 runs (102 atoms): 1,096 to 2,165 s each on 16 vCPUs (AMD EPYC, Intel Xeon).", "r²SCAN+rVV10 force constants in VASP, 4 runs (102 atoms): 559 to 1,172 s each on 16 vCPUs (AMD EPYC, Intel Xeon).", "r²SCAN+rVV10 elastic constants in VASP, 6 runs (99 to 102 atoms): 813 to 1,940 s each on 16 vCPUs (AMD EPYC, Intel Xeon).", "HSE06 levels in VASP, 4 runs (102 atoms): 239 to 443 s each on 16 vCPUs (AMD EPYC).", "r²SCAN optical spectrum in VASP, 4 runs (102 atoms): 602 to 959 s each on 16 vCPUs (AMD EPYC, Intel Xeon).", "melt and quench on the learned potential PET-MAD-S 1.6 (102 atoms): 8,757 s on 4 vCPUs (AMD EPYC)."]}